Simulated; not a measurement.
{"material": "amorphous SiO₂/largely crystalline HfO₂ with an oxide layer of 75% Sn and 25% Nd", "family": "dipole layers between amorphous silica and largely crystalline hafnia", "design": {"dopant": "Sn", "codopant": "Nd", "share": 25}, "added_cations_1e14_per_cm2": {"Nd": 1.81, "Sn": 5.44}, "method": "Learned potentials made this structure. NEP89 quenched the two films, and PET-MAD relaxed them, and then, with every mass set to 25 u, melted the middle of the stack at 5000 K, held it at 3200 K for 4.5 ps, cooled it to 1400 K in 9 ps and then to 100 K, and relaxed it. r²SCAN in our DFT code at 500 eV (PAW, Γ point, dipole correction) then relaxed it for up to 12 steps, towards 0.12 eV/Å. Atoms tagged 0 stayed where the potentials put them, and those tagged 2 moved as one body. The undoped stacks' and crystalline oxides' values were calculated beforehand in our DFT code, with the same PAW files. A threshold shift is the vacuum step of a blank, which is the same stack with a layer of HfO₂, less this stack's. The learned potential is poor for open 4f shells, so it melted La in place of Nd, and only the DFT relaxation tells the two apart. There Nd is trivalent, with its 4f electrons held in the core, so their levels are left out of the gap.", "check_against_measurements": "This method missed its check: for six elements, differences between mean shifts were 0.32 V off, where 0.25 was allowed and predicting no change gives 0.44. That supports a large change's direction, and not its size. The other quantities are unchecked. No measured shift was compared for Nd. No measured shift was compared for Sn.", "limits": "There is no silicon channel, gate metal or fixed charge, and the layer was put at the interface by hand. The potentials have no explicit long-range electrostatics. PET-MAD's energies favour large dipoles more than r²SCAN's do, so it probably exaggerates differences between layers. The slab's free faces can set its gap. The melt's height is fixed by an assumed volume for each oxide, which the added thickness mostly repeats.", "note": "This is one small glass. Its step scatters from glass to glass by 0.6 to 1.2 V, depending on the layer, so only the mean of many is a prediction. A state's shares are as our DFT code divides it among the atoms, and another division would give other shares.", "caution": "Some of these results are doubtful; see the notes after them.", "zero_of_the_shifts": "The blank only adds HfO₂ to HfO₂, which should shift nothing, yet its vacuum step lies 0.26 ± 0.05 V from that of the stack with no layer, for an unknown cause. So the zero of these shifts is unsure by about that much, and those from the blank were mostly more negative than the measured ones. This layer's mean shift is negative from the blank and positive from the stack with no layer, so the calculation doesn't show which way it moves a threshold.", "threshold_shift_of_all_cells_V": {"mean": -0.174, "standard_error": 0.07, "cells": 122, "mean_from_the_stack_with_no_layer": 0.072}, "r2SCAN": {"vacuum_step_hafnia_less_silica_eV": -2.134, "slab_gap_eV": 1.393, "highest_filled_state_shares": {"O": 0.97, "Si": 0.02, "Hf": 0.0, "Sn": 0.01, "Nd": 0.0}, "lowest_empty_state_shares": {"O": 0.56, "Si": 0.02, "Hf": 0.03, "Sn": 0.38, "Nd": 0.01}, "threshold_shift_V": 0.711, "largest_force_left_eV_per_angstrom": 0.119, "dopants": {"Nd": {"effective_coordination_number": 4.93, "oxygen_bond_angstrom": 2.369, "share_of_its_oxygens_on_Si": 0.67, "share_of_its_oxygens_on_Hf": 0.33}, "Sn": {"effective_coordination_number": 4.88, "oxygen_bond_angstrom": 2.027, "share_of_its_oxygens_on_Si": 0.52, "share_of_its_oxygens_on_Hf": 0.44}}, "Si_O_Si_bridges": 39, "oxygens_on_one_Si": 17, "O_O_bonds": 0}, "structure_from_the_learned_potentials": {"cell_angstrom": [10.5, 10.5, 29.0], "elements": "O O Si O O O O O O Si Si O Si Si Si O O O Si O O O Si O O O Si Si O O Si O O O Si O Si O O Si O O O O O Si O Si O Si Si O O Si Si Si O O O O O Si O O O O Si Si O O O O Hf Hf O Hf O O Hf O Hf O O Hf Hf O Hf O Hf O O O O O O Hf O O O O O Hf O Hf O O Hf Hf O O Hf O O O O O O O O O Hf O O O O Hf O O Hf Hf Hf O O Hf O Hf Hf O O O O O Hf O Sn O O Sn Sn O Nd O O O O Nd Sn Sn O O O Sn O O O O O", "tags": "10000100011111010100010000011110100100011101110110011100100100010010101011121212111122212122221111112211112121212221212212112212111122222222112211111111111111111111111", "positions_angstrom": [[5.425, 4.405, 10.06], [2.27, 1.735, 8.258], [4.449, 5.534, 6.06], [8.019, 7.15, 5.068], [8.524, 3.012, 6.292], [10.127, 5.424, 10.1], [5.318, 6.712, 5.32], [0.569, 9.319, 8.508], [6.514, 10.289, 7.558], [1.489, 1.69, 9.727], [3.563, 10.225, 10.171], [5.956, 8.484, 9.69], [3.536, 4.032, 13.59], [2.973, 1.416, 15.03], [6.81, 8.898, 8.376], [3.915, 4.796, 14.994], [5.598, 1.404, 5.695], [8.332, 9.05, 8.98], [6.651, 0.181, 5.96], [6.735, 7.722, 7.266], [9.37, 0.597, 7.712], [3.109, 7.557, 16.296], [8.494, 4.187, 7.405], [1.124, 5.967, 8.184], [9.398, 8.479, 6.759], [2.342, 7.92, 7.037], [1.857, 1.486, 6.67], [10.228, 3.862, 9.895], [2.4, 0.772, 10.692], [1.399, 1.658, 14.988], [8.792, 4.419, 12.624], [7.057, 4.287, 8.105], [5.575, 0.471, 14.426], [2.818, 5.676, 5.966], [5.484, 4.293, 8.45], [4.81, 4.226, 12.549], [4.62, 2.615, 6.193], [8.17, 0.663, 5.523], [8.886, 5.684, 6.989], [5.266, 8.245, 11.163], [0.646, 7.595, 10.785], [5.791, 9.044, 12.479], [1.88, 10.378, 6.438], [3.717, 8.796, 10.986], [1.23, 3.271, 10.021], [0.994, 6.333, 9.81], [4.791, 5.529, 7.656], [6.904, 0.551, 15.3], [4.928, 0.538, 10.336], [1.972, 9.331, 7.672], [1.638, 6.504, 6.717], [9.434, 3.276, 11.339], [10.369, 1.049, 12.694], [5.747, 5.064, 11.517], [9.27, 1.555, 6.388], [6.573, 7.714, 5.646], [6.648, 4.385, 15.891], [0.367, 1.914, 6.111], [4.869, 4.063, 5.461], [10.437, 1.197, 10.068], [4.868, 2.918, 7.794], [9.285, 6.987, 6.106], [3.149, 9.836, 8.664], [7.317, 4.787, 11.975], [9.59, 3.572, 8.433], [6.321, 9.27, 5.173], [9.532, 1.459, 11.4], [9.541, 9.507, 8.015], [8.025, 1.033, 11.286], [3.066, 2.214, 5.873], [2.209, 5.706, 10.692], [0.346, 6.641, 5.715], [4.905, 4.383, 19.833], [8.399, 4.363, 19.789], [8.443, 0.559, 18.394], [3.174, 0.734, 22.395], [6.689, 0.43, 20.285], [8.423, 9.826, 21.916], [4.931, 9.527, 19.772], [6.672, 7.421, 23.929], [10.219, 1.799, 18.454], [10.203, 8.428, 20.021], [1.414, 0.511, 18.227], [6.687, 1.678, 18.652], [10.173, 5.982, 22.406], [3.169, 4.608, 23.88], [8.427, 3.317, 23.502], [4.753, 5.519, 17.98], [4.925, 8.569, 23.5], [6.758, 8.451, 19.887], [1.425, 7.098, 22.114], [4.922, 1.853, 22.109], [4.924, 7.1, 22.111], [3.171, 9.858, 23.863], [7.057, 9.557, 15.875], [8.472, 9.626, 19.814], [8.32, 3.129, 18.072], [1.455, 2.98, 18.235], [4.949, 8.106, 18.226], [10.223, 0.495, 20.214], [10.172, 7.42, 23.929], [3.174, 5.981, 22.406], [3.128, 0.457, 20.219], [1.451, 4.337, 19.778], [10.131, 6.976, 16.333], [10.151, 9.443, 15.394], [6.672, 5.984, 22.403], [3.135, 1.734, 18.529], [10.177, 2.168, 23.923], [3.585, 2.163, 16.396], [8.424, 8.572, 23.501], [8.471, 5.802, 18.384], [8.428, 4.576, 21.923], [1.428, 1.852, 22.104], [1.419, 9.824, 21.916], [2.129, 4.633, 13.163], [6.676, 9.864, 23.872], [1.436, 5.771, 18.329], [4.929, 9.825, 21.917], [10.178, 4.61, 23.88], [1.398, 9.639, 19.736], [3.173, 2.164, 23.929], [6.552, 5.729, 20.135], [1.663, 7.627, 13.837], [4.919, 4.574, 21.924], [4.923, 3.317, 23.504], [10.207, 5.695, 20.275], [6.674, 4.611, 23.874], [3.141, 7.064, 18.354], [6.69, 7.004, 18.386], [10.218, 6.939, 18.611], [3.255, 5.731, 20.189], [8.422, 7.101, 22.112], [10.175, 0.733, 22.396], [6.673, 2.17, 23.925], [1.424, 8.568, 23.5], [6.673, 0.735, 22.397], [3.176, 7.418, 23.932], [10.173, 9.862, 23.871], [8.425, 1.852, 22.109], [5.383, 6.642, 11.519], [3.211, 3.17, 20.004], [1.426, 3.316, 23.502], [1.424, 4.572, 21.921], [1.268, 8.06, 15.733], [10.116, 3.207, 19.922], [6.92, 7.098, 16.334], [4.827, 3.98, 16.49], [8.166, 3.198, 15.946], [3.094, 8.451, 19.859], [5.987, 1.068, 12.154], [3.172, 10.291, 15.052], [3.604, 2.378, 13.812], [6.695, 3.17, 20.064], [8.543, 8.319, 18.122], [4.778, 8.715, 14.823], [8.538, 8.226, 16.112], [10.162, 0.893, 14.638], [8.663, 3.551, 13.984], [1.291, 8.308, 17.981], [5.01, 3.001, 18.237], [1.232, 6.304, 12.413], [4.949, 0.473, 18.376], [9.732, 2.013, 16.307], [9.838, 5.606, 12.807], [6.783, 1.694, 16.454], [8.151, 0.928, 14.357]]}, "structure_after_r2SCAN": {"cell_angstrom": [10.5, 10.5, 29.0], "elements": "O O Si O O O O O O Si Si O Si Si Si O O O Si O O O Si O O O Si Si O O Si O O O Si O Si O O Si O O O O O Si O Si O Si Si O O Si Si Si O O O O O Si O O O O Si Si O O O O Hf Hf O Hf O O Hf O Hf O O Hf Hf O Hf O Hf O O O O O O Hf O O O O O Hf O Hf O O Hf Hf O O Hf O O O O O O O O O Hf O O O O Hf O O Hf Hf Hf O O Hf O Hf Hf O O O O O Hf O Sn O O Sn Sn O Nd O O O O Nd Sn Sn O O O Sn O O O O O", "tags": "10000100011111010100010000011110100100011101110110011100100100010010101011121212111122212122221111112211112121212221212212112212111122222222112211111111111111111111111", "positions_angstrom": [[5.418, 4.425, 10.048], [2.27, 1.735, 8.258], [4.449, 5.534, 6.06], [8.019, 7.15, 5.068], [8.524, 3.012, 6.292], [10.166, 5.479, 10.062], [5.318, 6.712, 5.32], [0.569, 9.319, 8.508], [6.514, 10.289, 7.558], [1.505, 1.741, 9.707], [3.528, 10.249, 10.173], [5.945, 8.508, 9.688], [3.487, 3.984, 13.383], [3.055, 1.4, 14.821], [6.81, 8.898, 8.376], [3.736, 4.744, 14.823], [5.598, 1.404, 5.695], [8.332, 9.05, 8.984], [6.651, 0.181, 5.96], [6.735, 7.722, 7.266], [9.37, 0.597, 7.712], [3.4, 7.687, 15.916], [8.494, 4.187, 7.405], [1.124, 5.967, 8.184], [9.398, 8.479, 6.759], [2.342, 7.92, 7.037], [1.857, 1.486, 6.67], [10.3, 3.928, 9.825], [2.348, 0.777, 10.682], [1.502, 1.735, 14.825], [8.865, 4.561, 12.427], [7.057, 4.287, 8.105], [5.603, 0.549, 14.378], [2.818, 5.676, 5.966], [5.484, 4.293, 8.45], [4.861, 4.26, 12.514], [4.62, 2.615, 6.193], [8.17, 0.663, 5.523], [8.886, 5.684, 6.989], [5.253, 8.27, 11.152], [0.65, 7.67, 10.715], [5.858, 9.06, 12.457], [1.88, 10.378, 6.438], [3.72, 8.842, 11.012], [1.294, 3.332, 10.009], [1.019, 6.407, 9.769], [4.791, 5.529, 7.656], [7.006, 0.78, 15.111], [4.879, 0.581, 10.323], [1.972, 9.331, 7.672], [1.638, 6.504, 6.717], [9.44, 3.379, 11.217], [10.428, 1.187, 12.45], [5.764, 5.114, 11.474], [9.27, 1.555, 6.388], [6.573, 7.714, 5.646], [6.717, 4.68, 15.395], [0.367, 1.914, 6.111], [4.869, 4.063, 5.461], [10.426, 1.308, 9.917], [4.868, 2.918, 7.794], [9.285, 6.987, 6.106], [3.149, 9.836, 8.664], [7.354, 4.905, 11.885], [9.59, 3.572, 8.433], [6.321, 9.27, 5.173], [9.502, 1.582, 11.217], [9.541, 9.507, 8.015], [8.006, 1.155, 11.102], [3.066, 2.214, 5.873], [2.282, 5.827, 10.611], [0.346, 6.641, 5.715], [5.15, 4.656, 19.439], [8.648, 4.682, 19.384], [8.697, 0.888, 18.028], [3.446, 1.002, 21.98], [6.962, 0.678, 19.896], [8.695, 10.094, 21.502], [5.211, 9.775, 19.367], [6.944, 7.689, 23.515], [10.507, 2.061, 18.041], [10.492, 8.7, 19.586], [1.662, 0.782, 17.846], [6.925, 1.97, 18.317], [10.445, 6.25, 21.992], [3.441, 4.875, 23.465], [8.698, 3.585, 23.088], [4.984, 5.759, 17.575], [5.196, 8.836, 23.086], [7.029, 8.711, 19.488], [1.696, 7.366, 21.699], [5.194, 2.12, 21.695], [5.196, 7.368, 21.697], [3.443, 10.126, 23.448], [7.29, 9.878, 15.844], [8.753, 9.912, 19.402], [8.412, 3.496, 17.7], [1.728, 3.262, 17.841], [5.253, 8.389, 17.74], [10.495, 0.76, 19.807], [10.444, 7.688, 23.514], [3.445, 6.249, 21.992], [3.394, 0.706, 19.828], [1.701, 4.613, 19.37], [10.468, 7.378, 15.973], [10.337, 9.805, 15.079], [6.944, 6.252, 21.989], [3.381, 1.983, 18.168], [10.449, 2.435, 23.508], [3.783, 2.166, 16.102], [8.695, 8.839, 23.086], [8.759, 6.09, 17.926], [8.7, 4.844, 21.509], [1.699, 2.119, 21.69], [1.691, 10.091, 21.501], [2.087, 4.591, 12.944], [6.948, 10.131, 23.458], [1.717, 6.056, 17.943], [5.201, 10.092, 21.502], [10.45, 4.878, 23.466], [1.687, 9.893, 19.338], [3.445, 2.432, 23.515], [6.83, 6.019, 19.692], [1.8, 7.794, 13.579], [5.191, 4.842, 21.509], [5.195, 3.585, 23.09], [10.456, 5.969, 19.848], [6.946, 4.878, 23.46], [3.431, 7.298, 17.938], [7.003, 7.307, 17.984], [10.513, 7.231, 18.151], [3.526, 6.006, 19.798], [8.694, 7.368, 21.697], [10.447, 1.0, 21.982], [6.945, 2.438, 23.511], [1.696, 8.835, 23.086], [6.945, 1.003, 21.983], [3.448, 7.686, 23.518], [10.445, 10.129, 23.457], [8.697, 2.119, 21.695], [5.359, 6.677, 11.509], [3.466, 3.45, 19.627], [1.698, 3.584, 23.088], [1.696, 4.84, 21.506], [1.653, 8.595, 15.363], [10.341, 3.486, 19.466], [7.194, 7.399, 15.858], [4.987, 4.171, 16.13], [8.281, 3.565, 15.662], [3.4, 8.707, 19.436], [6.046, 0.97, 12.079], [3.126, 10.227, 14.937], [3.636, 2.318, 13.539], [6.926, 3.45, 19.729], [8.797, 8.599, 17.733], [5.212, 8.768, 14.88], [8.836, 8.542, 15.709], [10.194, 1.223, 14.36], [8.837, 3.611, 13.75], [1.628, 8.622, 17.568], [5.232, 3.254, 17.869], [1.29, 6.392, 12.32], [5.225, 0.732, 18.017], [9.842, 2.351, 16.002], [9.875, 5.758, 12.709], [6.93, 2.049, 16.125], [8.17, 1.044, 14.043]]}, "notes_on_the_results": {"known_limit": "Where our DFT code holds a lanthanide's 4f shell in the core, it uses pslibrary's PAW files with an added f projector. That projector was set by agreement with VASP, so a repeat in VASP isn't wholly independent. "}, "run_times": ["melt and quench of 2 cells with the learned potential PET-MAD, 64 runs (167 atoms): 2,183 to 5,127 s each on 4 vCPUs (AMD EPYC, Intel Xeon).", "r²SCAN relaxation in our DFT code, 128 runs (167 atoms): 126 to 1,354 s each on 16 vCPUs (AMD EPYC, Intel Xeon).", "HSE06 single point in our DFT code, 3 runs (167 atoms): 932 to 1,155 s each on 16 vCPUs (Intel Xeon)."]}